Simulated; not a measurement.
{"formula": "CaMnTi(PO4)3", "space_group": "Cc", "property": "band gap", "method": {"name": "HSE06, without phonons or spin–orbit coupling", "program": "dft", "known_error": "In our tests on 44 magnetic insulators of 3d metals, HSE06 missed the measured gap, mostly an edge of absorption, by 0.7 eV on average, and was usually too wide."}, "notes": ["Excitations within a partly filled d shell can absorb light far below this gap.", "Coordinates of k are in the reciprocal axes of the conventional cell.", "The remaining notes are on the crystal's structure and ground state.", "r²SCAN+U can choose the wrong magnetic order, or give one to a crystal that really has none.", "With a U, an order of the d orbitals can distort a crystal far more than it really does."], "structure": {"cell": {"a": 14.721, "b": 8.629, "c": 8.736, "beta": 123.98}, "sites": [["Ca", "4a", 0, 0.2443, 0], ["Mn", "4a", 0.1394, 0.2443, 0.4341], ["Ti", "4a", 0.3457, 0.2515, 0.0526], ["P", "4a", 0.0957, 0.3924, 0.7338], ["P", "4a", 0.2445, 0.0448, 0.2479], ["P", "4a", 0.3866, 0.3956, 0.7403], ["O", "4a", 0.0032, 0.3118, 0.7381], ["O", "4a", 0.083, 0.4335, 0.2304], ["O", "4a", 0.0902, 0.3471, 0.5607], ["O", "4a", 0.1673, 0.1537, 0.2646], ["O", "4a", 0.1719, 0.0385, 0.5678], ["O", "4a", 0.2027, 0.3343, 0.9118], ["O", "4a", 0.2834, 0.3355, 0.5692], ["O", "4a", 0.3079, 0.064, 0.917], ["O", "4a", 0.3319, 0.145, 0.2486], ["O", "4a", 0.3928, 0.3554, 0.9187], ["O", "4a", 0.393, 0.4255, 0.2392], ["O", "4a", 0.4836, 0.3268, 0.7438]], "relaxed_in": "r²SCAN+U (U = 1.7 eV on Mn and 1.4 eV on Ti)", "starting_structure": "a calculated one from the Materials Project"}, "values": {"band_gap_eV": 2.56, "gap_type": "direct", "valence_top_at": "zone-boundary point k = (1, 0, 0)", "conduction_bottom_at": "zone-boundary point k = (1, 0, 0)", "least_direct_gap_eV": 2.56, "sizes_of_the_largest_moments_within_atomic_spheres_μB": {"Mn": 3.27}}, "ground_state": {"method": "r²SCAN+U", "program": "dft", "energy_above_hull_meV_per_atom": 15, "band_gap_eV": 0.97, "magnetic_order": "ferromagnetic"}, "notes_on_the_results": {"notes": ["Both edges belong to the majority spin.", "The remaining notes are on the crystal's structure and ground state.", "The crystal's relaxation began in space group R3c with 36 atoms in the primitive cell, and didn't keep that symmetry.", "The gap depends on the magnetic order: on the k-points of the final runs in r²SCAN+U, an order with opposed spins at +3.6 meV per Mn has a gap about 0.4 eV wider than the given order's."]}, "run_times": {"this_property": ["HSE06 single point with band energies (36 atoms, 16 k-points, bands at 3 k-points, spin-polarised): 2.1 min on 16 vCPUs (AMD EPYC)."]}}